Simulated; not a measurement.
{"formula": "Ag2Ga2SeS3", "space_group": "C2", "property": "vacancy", "of": {"defect": "Ag vacancy", "charge": 0}, "method": {"name": "r²SCAN supercell, relaxed in a fixed cell", "program": "dft", "known_error": "In 25 pure metals the vacancy's energy was 0.3 eV from the measured one on average and up to 1.1 eV off, and five vacancies other than O's in compounds with a gap were 0.2 to 1.1 eV too low; no alloy or metallic compound was checked, and of magnetic compounds only two oxides, whose O vacancies were 0.3 and 0.9 eV too high."}, "notes": ["It is in a supercell of 64 atoms that repeats every 11.8 Å.", "In the compound the chemical potential of Ag is at most its element's, and wherever it is lower, the vacancy costs less by as much.", "This functional tends to spread holes that may really be localised, with a distortion and a deep level, and no starting structure was made to localise a single one.", "Only the neutral defect was calculated, though in a crystal with a gap a charged one may cost less.", "The remaining notes are on the crystal's structure and ground state.", "r²SCAN puts Cu's and Ag's filled d levels too high, so such a compound's gap is typically 0.6 to 1.1 eV too narrow, and can close."], "caution": "Some of these results are doubtful; see the notes after them.", "values": {"formation_energy_with_its_atom_put_in_its_element_eV": 0.93, "the_same_with_no_atom_moved_eV": 1.17, "element_as": "fcc Ag (space group Fm-3m)", "change_of_net_moment_muB": null}, "structure": {"cell": {"a": 11.988, "b": 5.763, "c": 5.877, "beta": 118.54}, "sites": [["Ag", "4c", 0.135, 0, 0.871], ["Ga", "4c", 0.126, 0.4825, 0.3803], ["Se", "2a", 0, 0.7101, 0], ["S", "2b", 0, 0.2732, 0.5], ["S", "4c", 0.249, 0.2322, 0.2919]], "relaxed_in": "r²SCAN", "starting_structure": "a calculated one from the Materials Project"}, "ground_state": {"method": "r²SCAN", "program": "dft", "energy_above_hull_meV_per_atom": 3, "magnetic_order": "none"}, "notes_on_the_results": {"notes": ["Relaxing moves the nearest atoms: 3 S by 0.13 Å inwards on average; 1 Se by 0.22 Å inwards.", "It has no moment in this cell, where both spins share an odd number of electrons equally, though a lone vacancy would have at least one unpaired. The crystal's gap in r²SCAN is 1.39 eV, and the vacancy leaves 1.0 holes in the valence band or near it. Electrons or holes crowd the band of so small a cell, and an estimate of that, 0.16 eV, has been taken off the energy. Even so, the vacancy's energy can lie 0.5 eV from a lone one's.", "A learned potential (PET-OMat) gave DFT its first guess, and found no other low minimum by pushing the atoms around this vacancy."]}, "run_times": {"this_property": ["The learned potential PET-OMat, relaxations of a supercell with a vacancy (63 atoms, 1 defect position): 39 s on 16 vCPUs (AMD EPYC).", "r²SCAN relaxation in a fixed cell, 2 runs (5 k-points): 32 s (63 atoms, 4 steps) and 33 s (64 atoms, 5 steps) on 16 vCPUs (AMD EPYC).", "r²SCAN single point, 4 runs (63 atoms): from 19 s (5 k-points) to 61 s (20 k-points) on 16 vCPUs (AMD EPYC), summing to 2.5 min.", "r²SCAN single point, 2 runs (8 atoms): 9 s (40 k-points) and 31 s (160 k-points) on 4 vCPUs (AMD EPYC).", "Together these used 71 vCPU-minutes.", "Its runs, timed or not, include those on the perfect crystal, but not any shared ones behind its element's energy."]}}